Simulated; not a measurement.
{"material": "A free film of brookite (Pbca) TiO2 with (210) faces, 2 layers of cations thick, at its crystal's own lattice, bare", "series": ["A free film of brookite (Pbca) TiO2 with (210) faces, at its crystal's own lattice, bare. What changes is the thickness."], "method": "Plane-wave PAW DFT in VASP 6.6.1, with static nuclei and a 600 eV cutoff, on a neutral periodic film of Ti16O32 with 14 Å of vacuum and a dipole correction. It was cut from the crystal's r²SCAN+rVV10 structure (indexed on a cell of 9.167, 5.441 and 5.123 Å at 90.0°, 90.0° and 90.0°), with a face of 5.123 × 14.229 Å at 90.0°. Energies are on a 2×1 k-mesh that is shifted off Γ. Levels are on a 2×2 one with Γ, which can miss a band's edge, and so are HSE06's energies, as differences from r²SCAN+rVV10's. One-shot HSE06 is HSE06's energy and levels on r²SCAN+rVV10's orbitals, without self-consistency. There is no vibrational energy, substrate or electrode. The learned potential PET-MAD, with an electrostatic term of ours, relaxed 624 arrangements of a face on 2 cuts of the crystal, with the inside held, and then 27 whole films. With its steps, r²SCAN+rVV10 relaxed 1 structure. No larger cell was searched, and no other phase unless the film fell into it. Every atom was free, with no symmetry. The other functionals' values are single points on that structure and on its crystal's. By our own marks, a film keeps its phase if at most a twentieth of its middle layers' bonds break, as few are new, and as vectors they lie within 0.35 Å of the crystal's on average. A bond that moves by over 1.2 Å counts as broken.", "known_errors": ["r²SCAN+rVV10's bare surface energies, as means over Wulff shapes, against 17 measured on oxides, nearly all by calorimetry on powders: 28% off on average (our mark is 25%), and 7 are too large in size; the changes between them are 79% off (mark 50%), and 37 of 49 go the right way. This missed our marks. The measurements disagree too: monoclinic ZrO2 has 3.45 J/m² by its heat of solution (Radha et al., 2009), and 1.93 by that of adsorbing water (Drazin and Castro, 2015).", "r²SCAN+rVV10's shifts of the outer atoms, against 18 from diffraction on TiO2, Al2O3, MgO and ZnO: 64% off on average (our mark is 40%), and 12 are too large in size; 16 of 18 have the right sign. This missed our marks.", "The crystals' ionisation energies in HSE06, one-shot or self-consistent, against 9 from photoemission on oxides and GaN: 7% off on average (our mark is 10%), and 3 are too large in size; the changes between them are 71% off (mark 50%), and 24 of 27 go the right way. This missed our marks.", "A search with twice the effort, from another seed, found a lower form, by over 0.02 J/m², in 0 of 40 bare films that keep their phase. The largest gain was 0.00 J/m², or 0% of their mean surface energy.", "The records give the forms so found, but a film with no such start may have missed as much.", "In PBEsol, Quantum ESPRESSO's energies for each area differ from VASP's by 1.1% on average, in 82 of our bare films.", "On average over the 83 of our bare TiO2 films that had both, one-shot HSE06 differs from self-consistent HSE06 by 1.2% in the energy for each area, -0.04 eV (-0.4%) in the ionisation energy and +0.40 eV (+10.1%) in the gap.", "All these functionals put the anatase, brookite and α-PbO₂-type crystals under rutile, but calorimetry has the first two 27 and 7 meV per cation over it (Ranade et al., 2002), so comparisons of TiO2's phases are biased against rutile."], "thickness_at_the_crystal's_density_nm": 0.7, "r²SCAN+rVV10_phase": "Of the 72 bonds that its middle has as cut, it has broken 0, and it has made 0 new. As vectors they lie 0.30 Å from the crystal's. The coordination there is 5.0. So it keeps its phase.", "energies": {"about": "The film's energy over that of its crystal, for the area of its two faces, so it's their mean.", "surface_energy_J_per_m2": {"r²SCAN+rVV10": 0.99, "r²SCAN": 0.793, "PBEsol": 0.683, "LDA": 0.864, "one-shot HSE06": 0.65, "spread_as_percent_of_the_main_value": 34}, "the_compound's_usual_phase": "rutile (P4₂/mnm)", "the_film's_energy_over_that_phase's_crystal_meV_per_cation": {"r²SCAN+rVV10": 547.4, "r²SCAN": 422.0, "PBEsol": 346.2, "LDA": 459.7, "one-shot HSE06": 327.1}, "its_own_crystal's_part_of_that_meV_per_cation": {"r²SCAN+rVV10": -15.8, "r²SCAN": -28.7, "PBEsol": -41.9, "LDA": -31.7, "one-shot HSE06": -42.7}}, "r²SCAN+rVV10_stress": {"about": "The film's stress beyond its crystal's, as the mean of its two faces. It's positive where a face would shrink, and x is along the cell's first axis.", "surface_stress_N_per_m": {"xx": -2.6, "yy": 0.04, "xy": 0.0}}, "levels_eV": {"the_top's_vacuum_over_the_bottom's": {"r²SCAN+rVV10": 0.0, "r²SCAN": 0.0, "PBEsol": 0.0, "LDA": 0.0}, "about_the_edges": "Against the vacuum beside each face. The film's own edges are its last filled and first empty levels, wherever in the film they lie. The crystal's edges are those of the bulk, placed by the mean potential at the middle layers' cations, so they leave out surface states and confinement.", "the_film's_own_edges": {"r²SCAN+rVV10": {"top": {"ionisation_energy": 7.86, "electron_affinity": 4.52}, "bottom": {"ionisation_energy": 7.86, "electron_affinity": 4.52}, "gap": 3.34}, "one-shot HSE06": {"top": {"ionisation_energy": 8.55, "electron_affinity": 3.63}, "bottom": {"ionisation_energy": 8.55, "electron_affinity": 3.63}, "gap": 4.92}}, "the_crystal's_edges": {"r²SCAN+rVV10": {"top": {"ionisation_energy": 7.29, "electron_affinity": 4.57}, "bottom": {"ionisation_energy": 7.29, "electron_affinity": 4.57}, "gap": 2.72}, "one-shot HSE06": {"top": {"ionisation_energy": 7.97, "electron_affinity": 3.74}, "bottom": {"ionisation_energy": 7.97, "electron_affinity": 3.74}, "gap": 4.23}}}, "r²SCAN+rVV10_structure": {"about": "Coordinations are Hoppe's effective ones, with their weighted bond lengths. An anion's charge is Bader's, with its hydrogens'. A face's anions are those down to 1.2 Å under its outer layer of cations.", "space_group_within_0.05_A": "P2_1/c", "its_cut_leaves_two_like_faces": true, "the_crystal": {"coordination": 5.8, "bond_A": 1.943, "bader_charge_e": 2.35, "anions": ["16 O on 3 cations at 1.96 Å, -1.18 e"]}, "layers_of_cations_from_the_top": {"coordination": [5.0, 5.0], "bond_A": [1.905, 1.905], "bader_charge_e": [2.29, 2.29]}, "spacings_between_them_A": [3.491], "their_changes_from_the_crystal's_percent": [-0.4], "each_face's_anions_and_any_foreign_ones_inside": {"top": ["4 O on 2 cations at 1.82 Å, -1.02 e", "8 O on 3 cations at 1.95 Å, -1.21 e"], "bottom": ["4 O on 2 cations at 1.82 Å, -1.02 e", "8 O on 3 cations at 1.95 Å, -1.21 e"]}, "cell_A": [[5.123, 0.0, 0.0], [0.0, 14.229, 0.0], [0.0, 0.0, 19.9]], "fractional_positions": {"O": "0.4384 0.0215 0.6472; 0.0610 0.5214 0.6472; 0.6508 0.7775 0.6452; 0.8487 0.2776 0.6451; 0.1744 0.8414 0.6167; 0.3251 0.3414 0.6166; 0.5318 0.5970 0.6090; 0.9676 0.0970 0.6090; 0.0287 0.6820 0.5765; 0.4708 0.1820 0.5764; 0.8067 0.9378 0.5689; 0.6927 0.4378 0.5688; 0.3157 0.9964 0.5252; 0.1837 0.4964 0.5252; 0.5318 0.7592 0.5237; 0.9677 0.2592 0.5236; 0.0318 0.8159 0.4764; 0.4677 0.3159 0.4763; 0.6837 0.0788 0.4748; 0.8158 0.5788 0.4748; 0.3068 0.6374 0.4312; 0.1927 0.1374 0.4311; 0.5287 0.8931 0.4236; 0.9708 0.3931 0.4236; 0.0318 0.9781 0.3911; 0.4677 0.4781 0.3910; 0.6744 0.7338 0.3834; 0.8251 0.2338 0.3833; 0.1508 0.7976 0.3549; 0.3486 0.2976 0.3548; 0.5611 0.0536 0.3528; 0.9384 0.5537 0.3528", "Ti": "0.1568 0.9748 0.6018; 0.3426 0.4748 0.6017; 0.3788 0.7242 0.6002; 0.1207 0.2242 0.6001; 0.6308 0.0597 0.5754; 0.8687 0.5597 0.5754; 0.8515 0.8064 0.5737; 0.6480 0.3064 0.5735; 0.3515 0.7687 0.4265; 0.1479 0.2688 0.4264; 0.3687 0.0155 0.4246; 0.1309 0.5155 0.4246; 0.8788 0.8510 0.4000; 0.6207 0.3510 0.3998; 0.8426 0.1004 0.3982; 0.6569 0.6004 0.3982"}}, "run_times": ["a crystal's r²SCAN+rVV10 relaxation in VASP, with steps from PET-MAD, 2 runs (12 to 24 atoms): 394 to 976 s each on 16 vCPUs (AMD EPYC, Intel Xeon).", "a search of the faces with the learned potential PET-MAD, 3 runs (48 atoms): 140 to 281 s each on 16 vCPUs (AMD EPYC).", "a film's r²SCAN+rVV10 relaxation in VASP, with steps from PET-MAD (48 atoms): 742 s on 16 vCPUs (AMD EPYC).", "relaxations with the learned potential PET-MAD (48 atoms): 24 s on 8 vCPUs (AMD EPYC).", "a film's single points in VASP, in r²SCAN+rVV10, r²SCAN, PBEsol and the LDA, with Bader's charges by critic2 (48 atoms): 1,247 s on 16 vCPUs (AMD EPYC).", "a film's one-shot HSE06 single point in VASP, after one in r²SCAN+rVV10 (48 atoms): 1,260 s on 16 vCPUs (AMD EPYC).", "a crystal's single points in VASP, in r²SCAN+rVV10, r²SCAN, PBEsol and the LDA, with Bader's charges by critic2, 2 runs (24 atoms): 640 to 696 s each on 16 vCPUs (AMD EPYC).", "a crystal's one-shot HSE06 single point in VASP, after one in r²SCAN+rVV10, 2 runs (24 atoms): 318 to 1,116 s each on 16 vCPUs (AMD EPYC, Intel Xeon).", "a crystal's r²SCAN+rVV10 relaxation in VASP, with steps from PET-MAD, 2 runs (6 atoms): 218 to 370 s each on 8 vCPUs (AMD EPYC, Intel Xeon).", "a crystal's single points in VASP, in r²SCAN+rVV10, r²SCAN, PBEsol and the LDA, with Bader's charges by critic2 (6 atoms): 170 s on 8 vCPUs (AMD EPYC).", "a crystal's one-shot HSE06 single point in VASP, after one in r²SCAN+rVV10 (6 atoms): 351 s on 8 vCPUs (AMD EPYC)."]}